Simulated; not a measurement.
{"formula": "Y2HfIr4Ge3", "space_group": "P-4m2", "property": "orbital make-up of the electronic states", "method": {"name": "r²SCAN, with Löwdin's projections of the states", "program": "our DFT code", "known_error": "In our tests on 61 crystals, our DFT code and VASP agreed within 0.05 eV on a centre and 1 point on a share nine times in ten, but another choice of orbitals often changes a share by 10 to 60% of itself, and typically moves a centre by 0.1 eV, or by 0.3 for an early metal's d and 0.7 for a metal's p."}, "notes": ["Our DFT code projects the states on free atoms' orbitals, made orthogonal by Löwdin's method, and our own script averages over energy, so counts and shares are approximate.", "A shell's centre is the mean energy of the middle 80% of its filled states, over all its element's atoms, and its marks are the means around their 10% and 90% points. Its count includes its share of the bonds, so a formally empty shell has one too.", "Energies are from the Fermi level, and states are counted down to −12 eV, or −17 for Y 4d, Hf 5d, Ge 4s and Ge 4p. A shell may have gaps between its marks, so its centre is a mean and needn't be a level. Weight in a distant band can pull a mark far out, and the centre too.", "Densities of states are of both spins, and are converged to about 5%, except beside narrow peaks and in dips. Those at the Fermi level are averaged over about 0.1 eV, so beside a steep edge they take in its tail.", "The rest of the states lies in shells that aren't named, such as most elements' outer s, or in no orbital, as between the atoms. Most metals' empty p shells aren't projected on, so their neighbours' counts and shares take in part of that weight.", "The d shell of Y is wide enough to take in part of the neighbours' states, so its weight in the filled states and at the Fermi level can be too high.", "These states are calculated without spin–orbit coupling, which would split Hf 5d and Ir 5d."], "structure": {"cell": {"a": 4.104, "c": 10.932}, "sites": [["Y", "2g", 0, 0.5, 0.2697], ["Hf", "1a", 0, 0, 0], ["Ir", "1c", 0.5, 0.5, 0.5], ["Ir", "1d", 0, 0, 0.5], ["Ir", "2g", 0, 0.5, 0.8497], ["Ge", "1b", 0.5, 0.5, 0], ["Ge", "2g", 0, 0.5, 0.6268]], "relaxed_in": "r²SCAN", "starting_structure": "a calculated one from the Alexandria database"}, "values": {"filled_shells": {"Y 4d": {"electrons_per_atom": 2.0, "centre_eV": -2.83, "lower_mark_eV": -7.5, "upper_mark_eV": -0.3}, "Hf 5d": {"electrons_per_atom": 3.0, "centre_eV": -3.08, "lower_mark_eV": -6.3, "upper_mark_eV": -0.5}, "Ir 5d": {"electrons_per_atom": 8.1, "centre_eV": -3.14, "lower_mark_eV": -5.3, "upper_mark_eV": -1.4}, "Ge 4s": {"electrons_per_atom": 1.3, "centre_eV": -9.81, "lower_mark_eV": -11.0, "upper_mark_eV": -4.7}, "Ge 4p": {"electrons_per_atom": 2.9, "centre_eV": -4.16, "lower_mark_eV": -6.3, "upper_mark_eV": -1.0}}, "states_at_the_fermi_level_per_eV_per_atom": 0.41, "mean_states_per_eV_per_atom_in_ranges_from_the_fermi_level": {"−1.5 to 0 eV": 0.49, "−0.3 to 0 eV": 0.45, "0 to 0.3 eV": 0.44, "0 to 1.5 eV": 0.45}, "shares_at_the_fermi_level_percent": {"Ir 5d": 30, "Y 4d": 24, "Ge 4p": 21, "Hf 5d": 13, "Ge 4s": 3, "the rest": 10}, "states_at_the_fermi_level_per_eV_per_atom_of_its_element": {"Y 4d": 0.48, "Hf 5d": 0.53, "Ir 5d": 0.3, "Ge 4s": 0.034, "Ge 4p": 0.28}}, "ground_state": {"method": "r²SCAN", "program": "our DFT code", "energy_above_hull_meV_per_atom": 54, "magnetic_order": "none"}, "notes_on_the_results": {"notes": ["Within 1.5 eV of the Fermi level the density of states, per eV and atom and averaged over about 0.1 eV, is highest (0.69) at +0.65 eV. Within 1.5 eV of the Fermi level it is lowest (0.12) at +1.25 eV."]}, "run_times": {"this_property": ["Our DFT code, r²SCAN single point with density of states (10 atoms, 324 k-points, 1,536-point k-mesh for the density of states): 21 s on 16 vCPUs (AMD EPYC)."]}}